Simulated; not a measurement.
{"formula": "CuMnSe4", "space_group": "P2_1/c", "property": "orbital make-up of the electronic states", "method": {"name": "r²SCAN, with Löwdin's projections of the states", "program": "our DFT code", "known_error": "In our tests on 61 crystals, our DFT code and VASP agreed within 0.05 eV on a centre and 1 point on a share nine times in ten, but another choice of orbitals often changes a share by 10 to 60% of itself, and typically moves a centre by 0.1 eV, or by 0.3 for an early metal's d and 0.7 for a metal's p."}, "notes": ["Our DFT code projects the states on free atoms' orbitals, made orthogonal by Löwdin's method, and our own script averages over energy, so counts and shares are approximate.", "A shell's centre is the mean energy of the middle 80% of its filled states, over all its element's atoms, and its marks are the means around their 10% and 90% points. Its count includes its share of the bonds, so a formally empty shell has one too.", "Energies are from the Fermi level, and states are counted down to −12 eV, or −17 for Se 4p. A shell may have gaps between its marks, so its centre is a mean and needn't be a level. Weight in a distant band can pull a mark far out, and the centre too.", "Densities of states are of both spins, and are converged to about 5%, except beside narrow peaks and in dips. Those at the Fermi level are averaged over about 0.1 eV, so beside a steep edge they take in its tail.", "The rest of the states lies in shells that aren't named, such as most elements' outer s, or in no orbital, as between the atoms. Most metals' empty p shells aren't projected on, so their neighbours' counts and shares take in part of that weight.", "These states are calculated without spin–orbit coupling, which would split Se 4p.", "The remaining notes are on the crystal's structure and ground state.", "Without a U, r²SCAN can turn an insulating sulfide or selenide with moments into a metal, as r²SCAN did GaV₄S₈ in our tests, though most such metals had no gap in HSE06 either.", "r²SCAN can give a metal moments that are too large, or that the real one lacks, and can choose the wrong order."], "structure": {"cell": {"a": 6.244, "b": 6.253, "c": 6.265, "beta": 90.35}, "sites": [["Cu", "2a", 0, 0, 0], ["Mn", "2d", 0.5, 0, 0.5], ["Se", "4e", 0.1034, 0.1119, 0.3891], ["Se", "4e", 0.3838, 0.606, 0.3943]], "relaxed_in": "r²SCAN", "starting_structure": "a calculated one from the Materials Project"}, "values": {"filled_shells": {"Cu 3d": {"electrons_per_atom": 9.7, "centre_eV": -2.44, "lower_mark_eV": -3.7, "upper_mark_eV": -1.1}, "Mn 3d": {"electrons_per_atom": 5.3, "centre_eV": -3.46, "lower_mark_eV": -4.8, "upper_mark_eV": -1.5}, "Se 4p": {"electrons_per_atom": 4.5, "centre_eV": -3.83, "lower_mark_eV": -6.4, "upper_mark_eV": -1.1}}, "states_at_the_fermi_level_per_eV_per_atom": 0.33, "mean_states_per_eV_per_atom_in_ranges_from_the_fermi_level": {"−1.5 to 0 eV": 0.52, "−0.3 to 0 eV": 0.39, "0 to 0.3 eV": 0.29, "0 to 1.5 eV": 0.28}, "shares_at_the_fermi_level_percent": {"Se 4p": 64, "Cu 3d": 21, "Mn 3d": 10, "the rest": 4}, "states_at_the_fermi_level_per_eV_per_atom_of_its_element": {"Cu 3d": 0.41, "Mn 3d": 0.21, "Se 4p": 0.32}}, "ground_state": {"method": "r²SCAN", "program": "our DFT code", "energy_above_hull_meV_per_atom": 38, "magnetic_order": "ferromagnetic"}, "notes_on_the_results": {"notes": ["Within 1.5 eV of the Fermi level the density of states, per eV and atom and averaged over about 0.1 eV, is highest (0.67) at −0.60 eV. It stays above half of that from −1.53 to −0.03 eV, which reaches beyond those 1.5 eV. Within 1.5 eV of the Fermi level it is lowest (0.10) at +0.65 eV."]}, "run_times": {"this_property": ["Our DFT code, r²SCAN single point with density of states (12 atoms, 6×6×6 k-mesh, 11×11×11 k-mesh for the density of states, spin-polarised): 2.8 min on 16 vCPUs (Intel Xeon)."]}}